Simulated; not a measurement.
{"formula": "BaCaIr2Si2", "space_group": "P4mm", "property": "relaxed structure and formation energy", "method": {"name": "r²SCAN+rVV10", "program": "our DFT code"}, "notes": ["A learned potential took the relaxation's first steps, and DFT finished it. No distortion of lower symmetry was looked for, except any that an order of spins or orbitals brings, so the crystal may be unstable against one.", "The values with spin–orbit coupling rest on a further run, with no atom moved and the spins started along c. All the others leave it out. In our tests on six compounds, our DFT code and VASP differed by 0.01 eV per atom on average in the coupling's effect on the formation energy.", "The hull is built from a list of measured and predicted phases of these elements, in the same method. Most of those were relaxed by a learned potential and then loosely by DFT, which in a few left the potential's cell as it was.", "In our tests the cohesive energies of 22 transition metals missed by 0.4 eV per atom on average, and a compound carries its elements' errors in proportion.", "The states at the Fermi level are averaged over about 0.1 eV.", "A label such as Si1 counts that element's sites, in the structure's order.", "The formation energy is relative to bcc Ba, fcc Ca, fcc Ir and diamond Si.", "Our list of phases has no other structure of this formula, so none was compared."], "caution": "Some of these results are doubtful; see the notes after them.", "values": {"formation_energy_eV_per_atom": -0.817, "energy_above_hull_meV_per_atom": 30, "cohesive_energy_eV_per_atom": 5.69, "band_gap_eV": 0.0, "states_at_fermi_level_per_eV_per_atom": 0.46, "unenhanced_sommerfeld_coefficient_mJ_per_K2_per_mol_of_atoms": 1.09, "density_g_per_cm3": 7.28, "volume_Å3_per_atom": 23.48, "magnetic_order": "ferromagnetic", "kind_of_order_is_decided_in_this_method": false, "net_moment_μB_per_formula_unit": 0.29, "formation_energy_with_spin_orbit_eV_per_atom": -0.798, "band_gap_with_spin_orbit_eV": 0.0, "states_at_fermi_level_with_spin_orbit_per_eV_per_atom": 0.46, "dimensions_of_bonding": 3, "is_polar": true, "nearest_neighbours_Å": {"Ir–Si": 2.39, "Ca–Si": 3.08, "Ba–Si": 3.34}, "neighbours": {"Ba": "4 Si at 3.34 Å, 4 Ir at 3.55 Å, 4 Ba at 4.09 Å and 4 Ca at 4.30 Å [2 more Si at 4.17 to 4.25 Å]", "Ca": "4 Si at 3.08 Å, 4 Ir at 3.10 Å, 4 Ca at 4.09 Å and 4 Ba at 4.30 Å [1 more Si at 3.56 Å]", "Ir": "4 Si (2 at 2.39 and 2 at 2.40 Å), 4 Ir at 2.89 Å, 2 Ca at 3.10 Å and 2 Ba at 3.55 Å", "Si1": "4 Ir at 2.40 Å and 4 Ca at 3.08 Å", "Si2": "4 Ir at 2.39 Å and 4 Ba at 3.34 Å"}, "shortest_distances_of_other_pairs_Å": {"Si–Si": 3.82}, "lowest_mixture_of_other_formulas": [{"formula": "BaIrSi", "space_group": "Cmce", "share_of_atoms": 0.5, "formation_energy_eV_per_atom": -0.808, "structure_is_from": "Alexandria"}, {"formula": "Ca3Ir4Si4", "space_group": "I-43m", "share_of_atoms": 0.306, "formation_energy_eV_per_atom": -0.944, "structure_is_from": "the Materials Project"}, {"formula": "Ca3Ir2Si2", "space_group": "Pbcm", "share_of_atoms": 0.194, "formation_energy_eV_per_atom": -0.795, "structure_is_from": "Alexandria"}], "energy_above_that_mixture_meV_per_atom": 30}, "structure": {"cell": {"a": 4.091, "c": 8.419}, "sites": [["Ba", "1a", 0, 0, 0], ["Ca", "1b", 0.5, 0.5, 0.3781], ["Ir", "2c", 0.5, 0, 0.6549], ["Si", "1a", 0, 0, 0.5048], ["Si", "1b", 0.5, 0.5, 0.8011]], "relaxed_in": "r²SCAN+rVV10", "before_relaxation": {"source": "a calculated one from the Open Quantum Materials Database", "space_group": "P4mm", "cell": {"a": 4.122, "c": 8.677}, "sites": [["Ba", "1a", 0, 0, 0], ["Ca", "1b", 0.5, 0.5, 0.3864], ["Ir", "2c", 0.5, 0, 0.6602], ["Si", "1a", 0, 0, 0.5131], ["Si", "1b", 0.5, 0.5, 0.8044]]}}, "notes_on_the_results": {"notes": ["The magnetic order is undecided, since no order with opposed spins was tried. DFT often gives a metal weak moments that the real one lacks, so this one's may not be real."], "on_the_method": {"known_error": "On compounds with a large volume per atom in our tests, it missed measured formation enthalpies by 0.06 eV per atom and volumes by 1.7% on average. Its competing phases and elements may have used any of our builds. Put on one zero, their energies agreed within 0.13 meV per atom in nine of ten, but about one magnetic run in fifty ended in another state."}}, "run_times": {"relaxation_and_ground_state": ["The learned potential PET-MAD, first guess at the structure, which DFT may not use (6 atoms): 13 s on 4 vCPUs (AMD EPYC).", "Our DFT code, r²SCAN+rVV10 single point, 5 runs (6 atoms): from 8 s (216 k-points, light settings) to 36 s (576 k-points, spin-polarised) on 4 vCPUs (AMD EPYC), summing to 85 s.", "Our DFT code, r²SCAN+rVV10 relaxation (6 atoms, 294 k-points, spin-polarised, 6 steps): 18 s on 16 vCPUs (AMD EPYC).", "Our DFT code, r²SCAN+rVV10 single point with band energies (6 atoms, 576 k-points, bands at 160 k-points, spin-polarised): 31 s on 16 vCPUs (AMD EPYC).", "Our DFT code, r²SCAN+rVV10 single point with density of states (6 atoms, 128 k-points, 1,024-point k-mesh for the density of states, spin-polarised): 15 s on 16 vCPUs (AMD EPYC).", "Our DFT code, r²SCAN+rVV10+SOC single point with density of states (6 atoms, 128 k-points, 1,024-point k-mesh for the density of states): 30 s on 16 vCPUs (AMD EPYC).", "Together these used 32 vCPU-minutes."]}}